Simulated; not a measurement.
{"formula": "CsFeIO6", "space_group": "P312", "property": "a calculation that gave no result", "of": {"calculation": "a fit to the energies of spin orders", "settings": {"transition": "Néel"}}, "method": {"name": "a fit to the energies of spin orders, for the crystal as relaxed in r²SCAN", "program": "The DFT code for the ground state"}, "notes": ["The remaining notes are on the crystal's structure and ground state.", "r²SCAN can choose the wrong magnetic order, or give one to a crystal that really has none."], "caution": "The crystal's structure or ground state is in some doubt; see the notes after the results.", "structure": {"cell": {"a": 5.064, "c": 6.829}, "sites": [["Cs", "1a", 0, 0, 0], ["Fe", "1d", "1/3", "2/3", 0.5], ["I", "1f", "2/3", "1/3", 0.5], ["O", "6l", 0.3882, 0.0021, 0.6571]], "relaxed_in": "r²SCAN", "starting_structure": "a calculated one from the Alexandria database"}, "ground_state": {"method": "r²SCAN", "program": "dft", "energy_above_hull_meV_per_atom": 39, "magnetic_order": "antiferromagnetic"}, "notes_on_the_results": {"notes": ["Like atoms have unlike moments in this crystal, so its orders don't differ by their spins' directions alone.", "The remaining notes are on the crystal's structure and ground state.", "In its magnetic order, a distortion strains the crystal by up to 1.0% and shifts atoms by up to 0.08 Å, which is averaged out in the structure that is given.", "The ground state's band edges weren't searched for again with spin–orbit coupling, so its gap with that may be too wide.", "Without a U, the gap in r²SCAN of a compound with moments on an open d shell can be several times too narrow."]}}